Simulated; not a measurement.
{"formula": "La3Si2", "space_group": "P4/mbm", "property": "relaxed structure and ground state", "method": {"name": "PBE+D3", "program": "dft", "in_general": "The crystal is relaxed with density functional theory in a plane-wave PAW code, using PBE+D3, with spin. That is PBE, a GGA functional, with the D3(BJ) correction for dispersion forces. DFT starts from a learned potential's guess (PET-MAD or PET-OMat) where that lies near the starting structure, and from the starting structure too where the guess goes far. A few collinear magnetic orders are tried wherever a moment survives, and the relaxation keeps the starting symmetry unless such an order lowers it. All this is at 0 K, for perfectly ordered crystals, without zero-point energy, spin–orbit coupling or a Hubbard U."}, "values": {"volume_Å3_per_atom": 26.81, "density_g_per_cm3": 5.86, "formation_energy_eV_per_atom": -0.661, "band_gap_eV": 0.0, "magnetic_order": "none"}, "structure": {"cell": {"a": 7.834, "c": 4.369}, "sites": [["La", "2a", 0, 0, 0], ["La", "4h", 0.1769, 0.6769, 0.5], ["Si", "4g", 0.3906, 0.8906, 0]], "relaxed_in": "PBE+D3", "starting_structure": "a calculated one from the Materials Project", "before_relaxation": {"space_group": "P4/mbm", "cell": {"a": 7.956, "c": 4.459}, "sites": [["La", "2a", 0, 0, 0], ["La", "4h", 0.1759, 0.6759, 0.5], ["Si", "4g", 0.391, 0.891, 0]]}}, "notes_on_the_results": {"notes": ["Relaxed La₃Si₂: space group P4/mbm, 10 atoms in the primitive cell, 26.81 Å³ per atom, 5.86 g/cm³", "Neighbours: La1 has 4 Si at 3.18 Å and 8 La at 3.62 Å. La2 has 6 Si (4 at 3.18 and 2 at 3.22 Å) and 5 La (4 at 3.62 and 1 at 3.92 Å). Si has 1 Si at 2.42 Å and 8 La (6 at 3.18 and 2 at 3.22 Å).", "Formation energy: −0.661 eV per atom, from double hcp La (space group P6_3/mmc) and Si (space group Fd-3m).", "Magnetism: no moments. No lower state came from starting with parallel or opposed spins.", "Band gap (PBE+D3): none, so it is a metal. The density of states at the Fermi level, averaged over about 0.1 eV, is 1.27 per eV per atom."]}, "run_times": {"this_calculation": ["PBE+D3 single point, 16 runs: from 9 s to 38 s (both of those: 10 atoms, 128 k-points, spin-polarised, light settings) on 4 vCPUs, summing to 5.6 min.", "PBE+D3 single point, 2 runs (20 atoms, 64 k-points, spin-polarised, light settings): 9 to 11 s each on 16 vCPUs (AMD EPYC).", "PBE+D3 relaxation (10 atoms, 160 k-points, 5 steps): 16 s on 4 vCPUs (AMD EPYC).", "PBE+D3 single point with band energies (10 atoms, 160 k-points, bands at 90 k-points): 17 s on 4 vCPUs (AMD EPYC).", "s-dftd3, D3 dispersion energies at several volumes (10 atoms): 1 s on 4 vCPUs (AMD EPYC).", "Together these used 30 vCPU-minutes."]}}